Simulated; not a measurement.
{"series": "A free film of a compound in the phase monoclinic (P2₁/c) with (111) faces, 5 layers of cations thick, at its crystal's own lattice, with 1 × (HF taken up) on each face of the cell", "what_changes": "the compound", "about": "These values are gathered from the members' own records, and the series may have further members that aren't given here. A pair of members is compared in the methods that have both. The methods disagree on it if two put it in opposite orders, each by more than any stated margin, and it's otherwise too close to tell if one is within that margin. Signs are counted likewise. A percentage is null where the mean size is within the margin. Agreement between methods doesn't show that they're right.", "quantities": [{"quantity": "the mean surface energy of its two faces, against free HF at 0 K, in J/m²", "methods_and_checks": ["Single points, in VASP unless another code is named, on r²SCAN+rVV10 structures that the learned potential PET-MAD searched, at 0 K with static nuclei. One-shot HSE06 is HSE06's energy and levels on r²SCAN+rVV10's orbitals, without self-consistency. It hasn't been checked against measurements. A search with twice the effort, from another seed, found a lower form, by over 0.02 J/m², in 3 of 34 films with an ending or moved ions that keep their phase. The largest gain was 0.09 J/m², or 8% of their mean surface energy. The records give the forms so found, but a film with no such start may have missed as much."], "members": [{"member": "HfO2", "r²SCAN+rVV10": 0.933, "r²SCAN": 0.725, "PBEsol": 0.684, "LDA": 0.808, "one-shot HSE06": 0.651}, {"member": "ZrO2", "r²SCAN+rVV10": 0.827, "r²SCAN": 0.636, "PBEsol": 0.617, "LDA": 0.738, "one-shot HSE06": 0.588}, {"member": "Hf0.5Zr0.5O2", "r²SCAN+rVV10": 0.878, "r²SCAN": 0.679, "PBEsol": 0.649, "LDA": 0.772, "one-shot HSE06": 0.618}], "agreement": {"margin": 0.02, "all methods": {"on_each_member's_sign": {"agree": 3, "disagree": 0}, "on_each_pair's_order": {"agree": 3, "disagree": 0}}, "r²SCAN against r²SCAN+rVV10": {"on_each_member's_sign": {"agree": 3, "disagree": 0}, "on_each_pair's_order": {"agree": 3, "disagree": 0}, "mean_difference": -0.199, "mean_absolute_difference_as_percent_of_the_mean_size": 22.7, "mean_absolute_difference_in_changes_between_members_as_percent_of_their_mean_size": 16.0}, "PBEsol against r²SCAN+rVV10": {"on_each_member's_sign": {"agree": 3, "disagree": 0}, "on_each_pair's_order": {"agree": 3, "disagree": 0}, "mean_difference": -0.229, "mean_absolute_difference_as_percent_of_the_mean_size": 26.1, "mean_absolute_difference_in_changes_between_members_as_percent_of_their_mean_size": 36.8}, "LDA against r²SCAN+rVV10": {"on_each_member's_sign": {"agree": 3, "disagree": 0}, "on_each_pair's_order": {"agree": 3, "disagree": 0}, "mean_difference": -0.107, "mean_absolute_difference_as_percent_of_the_mean_size": 12.1, "mean_absolute_difference_in_changes_between_members_as_percent_of_their_mean_size": 34.0}, "one-shot HSE06 against r²SCAN+rVV10": {"on_each_member's_sign": {"agree": 3, "disagree": 0}, "on_each_pair's_order": {"agree": 3, "disagree": 0}, "mean_difference": -0.26, "mean_absolute_difference_as_percent_of_the_mean_size": 29.6, "mean_absolute_difference_in_changes_between_members_as_percent_of_their_mean_size": 40.6}}}, {"quantity": "the film's energy over the compound's usual crystal, against free HF at 0 K, in meV per cation", "methods_and_checks": ["Single points, in VASP unless another code is named, on r²SCAN+rVV10 structures that the learned potential PET-MAD searched, at 0 K with static nuclei. One-shot HSE06 is HSE06's energy and levels on r²SCAN+rVV10's orbitals, without self-consistency. It hasn't been checked against measurements. A search with twice the effort, from another seed, found a lower form, by over 0.02 J/m², in 3 of 34 films with an ending or moved ions that keep their phase. The largest gain was 0.09 J/m², or 8% of their mean surface energy. The records give the forms so found, but a film with no such start may have missed as much."], "members": [{"member": "HfO2", "r²SCAN+rVV10": 282.9, "r²SCAN": 220.0, "PBEsol": 207.4, "LDA": 245.1, "one-shot HSE06": 197.5}, {"member": "ZrO2", "r²SCAN+rVV10": 255.1, "r²SCAN": 196.2, "PBEsol": 190.4, "LDA": 227.7, "one-shot HSE06": 181.3}, {"member": "Hf0.5Zr0.5O2", "r²SCAN+rVV10": 268.4, "r²SCAN": 207.5, "PBEsol": 198.5, "LDA": 235.9, "one-shot HSE06": 188.9}], "agreement": {"margin": 3.0, "all methods": {"on_each_member's_sign": {"agree": 3, "disagree": 0}, "on_each_pair's_order": {"agree": 3, "disagree": 0}}, "r²SCAN against r²SCAN+rVV10": {"on_each_member's_sign": {"agree": 3, "disagree": 0}, "on_each_pair's_order": {"agree": 3, "disagree": 0}, "mean_difference": -60.9, "mean_absolute_difference_as_percent_of_the_mean_size": 22.7, "mean_absolute_difference_in_changes_between_members_as_percent_of_their_mean_size": 14.4}, "PBEsol against r²SCAN+rVV10": {"on_each_member's_sign": {"agree": 3, "disagree": 0}, "on_each_pair's_order": {"agree": 3, "disagree": 0}, "mean_difference": -70.0, "mean_absolute_difference_as_percent_of_the_mean_size": 26.1, "mean_absolute_difference_in_changes_between_members_as_percent_of_their_mean_size": 38.8}, "LDA against r²SCAN+rVV10": {"on_each_member's_sign": {"agree": 3, "disagree": 0}, "on_each_pair's_order": {"agree": 3, "disagree": 0}, "mean_difference": -32.6, "mean_absolute_difference_as_percent_of_the_mean_size": 12.1, "mean_absolute_difference_in_changes_between_members_as_percent_of_their_mean_size": 37.4}, "one-shot HSE06 against r²SCAN+rVV10": {"on_each_member's_sign": {"agree": 3, "disagree": 0}, "on_each_pair's_order": {"agree": 3, "disagree": 0}, "mean_difference": -79.6, "mean_absolute_difference_as_percent_of_the_mean_size": 29.6, "mean_absolute_difference_in_changes_between_members_as_percent_of_their_mean_size": 41.7}}}, {"quantity": "the film's gap, in eV", "methods_and_checks": ["Single points, in VASP unless another code is named, on r²SCAN+rVV10 structures that the learned potential PET-MAD searched, at 0 K with static nuclei. One-shot HSE06 is HSE06's energy and levels on r²SCAN+rVV10's orbitals, without self-consistency. The crystals' ionisation energies in HSE06, one-shot or self-consistent, against 9 from photoemission on oxides and GaN: 7% off on average (our mark is 10%), and 3 are too large in size; the changes between them are 71% off (mark 50%), and 24 of 27 go the right way. This missed our marks. A search with twice the effort, from another seed, found a lower form, by over 0.02 J/m², in 3 of 34 films with an ending or moved ions that keep their phase. The largest gain was 0.09 J/m², or 8% of their mean surface energy. The records give the forms so found, but a film with no such start may have missed as much. With hydrogen on the faces, the levels depend on which of several nearly tied arrangements is lowest. In 33 of our first 94 watered films with several forms, those within 0.1 eV of each other differed by over 0.5 eV in the vacuum's step, and by up to 1.9 eV, or 30% of an ionisation energy. One-shot gaps are wider than self-consistent ones by 10% in TiO2, 32% in CeO2, and within 5% of them in our other compounds that had both."], "members": [{"member": "HfO2", "r²SCAN+rVV10": 4.67, "one-shot HSE06": 5.87}, {"member": "ZrO2", "r²SCAN+rVV10": 4.29, "one-shot HSE06": 5.47}, {"member": "Hf0.5Zr0.5O2", "r²SCAN+rVV10": 4.37, "one-shot HSE06": 5.56}], "agreement": {"margin": 0.05, "one-shot HSE06 against r²SCAN+rVV10": {"on_each_member's_sign": {"agree": 3, "disagree": 0}, "on_each_pair's_order": {"agree": 3, "disagree": 0}, "mean_difference": 1.19, "mean_absolute_difference_as_percent_of_the_mean_size": 26.8, "mean_absolute_difference_in_changes_between_members_as_percent_of_their_mean_size": 5.3}}}, {"quantity": "the crystal's ionisation energy through the film's faces, as their mean, in eV", "methods_and_checks": ["Single points, in VASP unless another code is named, on r²SCAN+rVV10 structures that the learned potential PET-MAD searched, at 0 K with static nuclei. One-shot HSE06 is HSE06's energy and levels on r²SCAN+rVV10's orbitals, without self-consistency. The crystals' ionisation energies in HSE06, one-shot or self-consistent, against 9 from photoemission on oxides and GaN: 7% off on average (our mark is 10%), and 3 are too large in size; the changes between them are 71% off (mark 50%), and 24 of 27 go the right way. This missed our marks. A search with twice the effort, from another seed, found a lower form, by over 0.02 J/m², in 3 of 34 films with an ending or moved ions that keep their phase. The largest gain was 0.09 J/m², or 8% of their mean surface energy. The records give the forms so found, but a film with no such start may have missed as much. With hydrogen on the faces, the levels depend on which of several nearly tied arrangements is lowest. In 33 of our first 94 watered films with several forms, those within 0.1 eV of each other differed by over 0.5 eV in the vacuum's step, and by up to 1.9 eV, or 30% of an ionisation energy. One-shot gaps are wider than self-consistent ones by 10% in TiO2, 32% in CeO2, and within 5% of them in our other compounds that had both."], "members": [{"member": "HfO2", "r²SCAN+rVV10": 7.73, "one-shot HSE06": 8.47}, {"member": "ZrO2", "r²SCAN+rVV10": 7.65, "one-shot HSE06": 8.38}, {"member": "Hf0.5Zr0.5O2", "r²SCAN+rVV10": 7.69, "one-shot HSE06": 8.42}], "agreement": {"margin": 0.05, "one-shot HSE06 against r²SCAN+rVV10": {"on_each_member's_sign": {"agree": 3, "disagree": 0}, "on_each_pair's_order": {"agree": 1, "disagree": 0, "too_close_to_tell": 2}, "mean_difference": 0.733, "mean_absolute_difference_as_percent_of_the_mean_size": 9.5, "mean_absolute_difference_in_changes_between_members_as_percent_of_their_mean_size": 12.5}}}, {"quantity": "the energy of the change from the bare film, against free HF at 0 K, in eV for each (HF taken up)", "methods_and_checks": ["Single points, in VASP unless another code is named, on r²SCAN+rVV10 structures that the learned potential PET-MAD searched, at 0 K with static nuclei. One-shot HSE06 is HSE06's energy and levels on r²SCAN+rVV10's orbitals, without self-consistency. It hasn't been checked against measurements. A search with twice the effort, from another seed, found a lower form, by over 0.02 J/m², in 3 of 34 films with an ending or moved ions that keep their phase. The largest gain was 0.09 J/m², or 8% of their mean surface energy. The records give the forms so found, but a film with no such start may have missed as much."], "members": [{"member": "HfO2", "r²SCAN+rVV10": -2.417, "r²SCAN": -2.311, "PBEsol": -2.176, "LDA": -2.535, "one-shot HSE06": -2.122}, {"member": "ZrO2", "r²SCAN+rVV10": -2.273, "r²SCAN": -2.172, "PBEsol": -2.053, "LDA": -2.408, "one-shot HSE06": -2.019}, {"member": "Hf0.5Zr0.5O2", "r²SCAN+rVV10": -2.341, "r²SCAN": -2.237, "PBEsol": -2.111, "LDA": -2.468, "one-shot HSE06": -2.067}], "agreement": {"margin": 0.03, "all methods": {"on_each_member's_sign": {"agree": 3, "disagree": 0}, "on_each_pair's_order": {"agree": 3, "disagree": 0}}, "r²SCAN against r²SCAN+rVV10": {"on_each_member's_sign": {"agree": 3, "disagree": 0}, "on_each_pair's_order": {"agree": 3, "disagree": 0}, "mean_difference": 0.104, "mean_absolute_difference_as_percent_of_the_mean_size": 4.4, "mean_absolute_difference_in_changes_between_members_as_percent_of_their_mean_size": 3.5}, "PBEsol against r²SCAN+rVV10": {"on_each_member's_sign": {"agree": 3, "disagree": 0}, "on_each_pair's_order": {"agree": 3, "disagree": 0}, "mean_difference": 0.23, "mean_absolute_difference_as_percent_of_the_mean_size": 9.8, "mean_absolute_difference_in_changes_between_members_as_percent_of_their_mean_size": 14.6}, "LDA against r²SCAN+rVV10": {"on_each_member's_sign": {"agree": 3, "disagree": 0}, "on_each_pair's_order": {"agree": 3, "disagree": 0}, "mean_difference": -0.127, "mean_absolute_difference_as_percent_of_the_mean_size": 5.4, "mean_absolute_difference_in_changes_between_members_as_percent_of_their_mean_size": 11.8}, "one-shot HSE06 against r²SCAN+rVV10": {"on_each_member's_sign": {"agree": 3, "disagree": 0}, "on_each_pair's_order": {"agree": 3, "disagree": 0}, "mean_difference": 0.274, "mean_absolute_difference_as_percent_of_the_mean_size": 11.7, "mean_absolute_difference_in_changes_between_members_as_percent_of_their_mean_size": 28.5}}}, {"quantity": "the mean surface stress, in N/m", "methods_and_checks": ["Single points, in VASP unless another code is named, on r²SCAN+rVV10 structures that the learned potential PET-MAD searched, at 0 K with static nuclei. One-shot HSE06 is HSE06's energy and levels on r²SCAN+rVV10's orbitals, without self-consistency. It hasn't been checked against measurements. A search with twice the effort, from another seed, found a lower form, by over 0.02 J/m², in 3 of 34 films with an ending or moved ions that keep their phase. The largest gain was 0.09 J/m², or 8% of their mean surface energy. The records give the forms so found, but a film with no such start may have missed as much."], "members": [{"member": "HfO2", "r²SCAN+rVV10": 2.91}, {"member": "ZrO2", "r²SCAN+rVV10": 2.6}, {"member": "Hf0.5Zr0.5O2", "r²SCAN+rVV10": 2.72}]}]}